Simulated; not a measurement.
{"title": "First ligand exchange, on hydroxylated α-Al₂O₃(0001), with 15.3 bridging OH per nm²: SiMeCl₃ binds at O–H and loses Cl as HCl", "sort": "first ligand exchange", "process": "Steps of this sort occur in a precursor's half-cycle of atomic layer deposition. These molecules and this surface are one of many combinations that were calculated for comparison, and need not be a working process.", "equation": "O–H* + SiMeCl₃ → O–SiMeCl₂* + HCl", "notation": "A star marks what is bound to the surface. Me is methyl.", "surface": "hydroxylated α-Al₂O₃(0001), with 15.3 bridging OH per nm²", "molecules": ["SiMeCl₃, trichloro(methyl)silane", "HCl, hydrogen chloride"], "series": [{"series": "on several surfaces: SiMeCl₃ binds at X–H and loses Cl as HCl", "what_changes": "the surface", "here": "hydroxylated α-Al₂O₃(0001), with 15.3 bridging OH per nm²"}, {"series": "on hydroxylated α-Al₂O₃(0001), with 15.3 bridging OH per nm²: SiMeL₃ binds at O–H and loses L as HL", "what_changes": "the ligand L", "here": "Cl"}, {"series": "on hydroxylated α-Al₂O₃(0001), with 15.3 bridging OH per nm²: a precursor of Si binds at O–H and loses Cl as HCl", "what_changes": "the rest of the precursor", "here": "SiMeCl₃"}], "method": {"slab": "The slab was cut from the bulk crystal, with 4 Al–O₃–Al layers, of which the lowest is held. Each outer Al was replaced by three H. Its back is bare and relaxed. The cell has r²SCAN+rVV10's own lattice constants. For this record DFT relaxed all but the 35 held atoms of the slab's 154 (Al₄₉H₂₁O₈₄), in a periodic cell of 12.58 by 12.58 Å at 120° (1.37 nm²) that is 25 Å high. Any DFT that went into making the slab beforehand, as for its lattice constants, was done in our DFT code, another plane-wave PAW code.", "dft": "Plane-wave PAW DFT in VASP 6.6.1, with a cutoff of 500 eV, the Γ point alone, Gaussian smearing of 0.01 eV and a dipole correction. Each gas is one molecule in a box, at the same cutoff. The PAW datasets are VASP's Al, C_GW_new, Cl_h, H_GW, O_GW_new and Si, whose projectors are applied in real space on slabs. Structures were converged on r²SCAN+rVV10's own forces, to 0.03 eV/Å unless a doubt says otherwise, by our optimiser, in which a learned potential only chooses the next point. Each energy is then a single point from a fresh start, with its total moment held at a whole number. Where a closed shell on a slab had orbitals that polarise easily, or a narrow gap, a start with opposed moments was tried too, and a triplet if that won, if the gap was narrow or, in r²SCAN+rVV10, if one atom had filled and empty levels close together. A molecule with a small gap was tried at other total moments. Other methods began from r²SCAN+rVV10's moments, and on a slab kept an open shell's total. The lowest state is given, and that search can miss a lower one. The values in HSE06-D3(BJ), rev-vdW-DF2 and RPBE are such single points on r²SCAN+rVV10's structures, and not those methods' own minima or saddles. RPBE has no dispersion term, so can put a state that dispersion binds, as it does a large adsorbed molecule, far too high. Short launches in RPBE start each run, seed its spins, and print the charges of r²SCAN+rVV10's orbitals, which they then hold still. Their energies and forces, of which VASP can warn, aren't used.", "search": "Paths were searched with the potential PET-MAD (PET-MAD-S 1.6, learned from r²SCAN without spin), with D3(BJ) added. From 18 choices of reacting atoms it relaxed 205 poses with the bonds half made, tried to climb from 38 of them to saddles, and drove the bonds from 20 other starts, and found 30 paths, repeats included. The choices were of these sorts: at an OH bonded to two Al, with that group's own hydrogen; at an OH bonded to two Al, with the proton of a neighbour, an OH bonded to two Al. A second learned potential made 170 further searches for saddles and relaxed 200 poses of the adsorbed gas. The path that is given began as the second potential's proposal. 8 of the lowest paths were then tried in DFT. The record gives one that runs downhill from the gas if there is one, and otherwise the lowest, preferring those without side reactions. Each saddle has a negative curvature in DFT, and was followed down on both sides. A lower path, or another reaction altogether, may exist. Any barrier between the gas and the path's start wasn't searched for in DFT.", "zero_point_terms": "They are harmonic, from the vibrations of 16 atoms at and around the reacting bonds, with all the others held. Each is for r²SCAN+rVV10's own states, and needn't suit a method whose value is between others. DFT's are from central differences of 0.03 Å, which soften the turning of an X–H, so that a free H₂'s or HF's reads up to about 200i cm⁻¹. "}, "known_errors": ["This sort of step missed our check against measurements. Against 4 measured apparent activation energies, of silanes with silica's OH and of water with Al–CH₃, with zero-point terms added, r²SCAN+rVV10 was off by 0.27 eV on average (31% of their mean size), and too low in 2. On the same structures the error was 0.26 eV (30%) in HSE06-D3(BJ), 0.28 eV (33%) in rev-vdW-DF2, 0.48 eV (56%) in RPBE. Of 5 differences over 0.3 eV between those cases, r²SCAN+rVV10 had the right sign in 3, and was off by 0.45 eV (55%) on average. One reference was measured in supercritical CO₂, and one is our slope through two measured rates. No barrier of a metal precursor, or on a nitride, was checked. As a rough test of energies, one molecule's ligand exchanges in r²SCAN+rVV10 released this share of a whole cycle's measured heat, which includes the film's condensation: 72% for Al₂O₃. These checks, and any counts of repeated searches, are from calculations in our DFT code, another code. On our DFT code's structures for 81 cases, VASP's barriers and energies differed from that code's by a mean 0.016 eV in r²SCAN+rVV10 (1.4% of their mean size), by 0.009 eV or less in HSE06-D3(BJ) and RPBE (under 1%), and by 0.031 eV in rev-vdW-DF2 (3%). In the 38 quickest of 64 cases that were repeated whole, r²SCAN+rVV10's values differed by a median 0.013 eV (1%). But three of those searches ended with another path or site, and had values up to fourfold, or 1.5 eV, apart.", "In 97 random steps of this kind, searched with one potential, a second search with twice the tries found a path more than 0.1 eV lower, or one with no barrier, in 16, where barriers averaged 0.9 eV. Three slower ones hadn't ended, and neither search can find a mechanism that wasn't among its routes.", "In our DFT code, a finer k-mesh moved barriers and reaction energies by under 0.01 eV on average (under 1%), and by 0.17 eV at most.", "Energies are electronic ones, extrapolated to no smearing, with no zero-point, thermal or entropy terms and no spin–orbit coupling. They hold for this slab and coverage, and the slab's size wasn't varied for this case."], "reacting_bonds": {"site_and_mechanism": "at an OH bonded to two Al, with the proton of a neighbour, an OH bonded to two Al", "bonds_to_form": ["H144–Cl161", "Si155–O128"], "bonds_to_break": ["O124–H144", "Si155–Cl161"], "pairs_that_the_search_drew_together": ["H151–O124"], "bonds_free_to_break_or_stay": ["O128–H151"]}, "outcome": "Two saddles were found on the path. After that the atoms had to be dragged into the product's bonding, and fell out of it when they were let go, so the path's end is no minimum.", "values": [{"quantity": "barrier", "definition": "The energy of saddle 1 less that of the path's start. It's the path's largest rise from a minimum to a later saddle. In RPBE, another of the path's saddles or minima gives a larger value, which is the one given.", "eV": {"r²SCAN+rVV10": 1.05, "HSE06-D3(BJ)": 1.0, "rev-vdW-DF2": 1.0, "RPBE": 1.5}, "agreement": "The slab's 3 methods with dispersion span 0.05 eV, or 5% of r²SCAN+rVV10's value.", "zero_point_term_to_add_eV": {"r²SCAN+rVV10": -0.02}}, {"quantity": "saddle's energy from the gas", "definition": "The energy of saddle 1 less that of the reactants apart. It's negative where the saddle lies below the gas's level. In RPBE, another of the path's saddles or minima gives a larger value, which is the one given.", "eV": {"r²SCAN+rVV10": 0.53, "HSE06-D3(BJ)": 0.37, "rev-vdW-DF2": 0.52, "RPBE": 1.67}, "agreement": "The slab's 3 methods with dispersion agree on the sign, and span 0.16 eV, or 30% of r²SCAN+rVV10's value. RPBE, without dispersion, has the same sign as r²SCAN+rVV10.", "zero_point_term_to_add_eV": {"r²SCAN+rVV10": 0.0}}, {"quantity": "largest rise", "definition": "Each method's own largest rise from one state to a later one, between the reactants and the products, among the states that it calculated. In r²SCAN+rVV10 it's from the path's start to saddle 1.", "eV": {"r²SCAN+rVV10": 1.05, "HSE06-D3(BJ)": 1.0, "rev-vdW-DF2": 1.0, "RPBE": 1.67}, "agreement": "The slab's 3 methods with dispersion span 0.05 eV, or 5% of r²SCAN+rVV10's value.", "zero_point_term_to_add_eV": {"r²SCAN+rVV10": -0.02}}, {"quantity": "adsorption energy", "definition": "The energy of the path's start less that of the reactants apart. It's negative where the gas binds, before it reacts. Places near the reacting sites were searched, and DFT also began from the lowest pose of a separate search over the whole face.", "eV": {"r²SCAN+rVV10": -0.52, "HSE06-D3(BJ)": -0.63, "rev-vdW-DF2": -0.48, "RPBE": 0.18}, "agreement": "The slab's 3 methods with dispersion agree on the sign, and span 0.15 eV, or 29% of r²SCAN+rVV10's value. RPBE, without dispersion, has the opposite sign to r²SCAN+rVV10.", "zero_point_term_to_add_eV": {"r²SCAN+rVV10": 0.02}}, {"quantity": "reaction energy", "definition": "The energy of the products apart less that of the reactants apart. It's negative where the step releases energy. The surface after was relaxed from this path's end, and may not be in its lowest form.", "eV": {"r²SCAN+rVV10": -0.31, "HSE06-D3(BJ)": -0.46, "rev-vdW-DF2": -0.27, "RPBE": 0.61}, "agreement": "The slab's 3 methods with dispersion agree on the sign, and span 0.19 eV, or 61% of r²SCAN+rVV10's value. RPBE, without dispersion, has the opposite sign to r²SCAN+rVV10.", "zero_point_term_to_add_eV": {"r²SCAN+rVV10": -0.11}}, {"quantity": "reaction energy to the lowest product found", "definition": "The same equation's energy, to the lowest product of a separate search over sites and conformers, which a learned potential proposed and DFT relaxed. No path to that product was calculated. This case's series take this value. Its route or site, before it relaxed: at an OH bonded to two Al, with that group's own hydrogen. In it O114 is bonded to Si155, Al110 and Al100; Si155 is bonded to O114, C156, Cl162 and Cl160.", "eV": {"r²SCAN+rVV10": -0.41, "HSE06-D3(BJ)": -0.55, "rev-vdW-DF2": -0.37, "RPBE": 0.56}, "agreement": "The slab's 3 methods with dispersion agree on the sign, and span 0.18 eV, or 44% of r²SCAN+rVV10's value. RPBE, without dispersion, has the opposite sign to r²SCAN+rVV10."}], "rate_constants": {"about": "log₁₀ of rates in s⁻¹ over one saddle at one site, by harmonic transition-state theory. Each takes its method's energies, and r²SCAN+rVV10's quantum vibrations of the atoms that the zero-point terms cover, with those under 50 cm⁻¹ raised to that. The spread is that of the methods with dispersion. It isn't the whole error, since tunnelling, other paths, anharmonic motion and the other atoms' entropy are left out. None is given where a barrier is too low for the theory, or from a molecule that the method binds by under 3kT. They haven't been checked against measurements, and aren't rates of growth or etching.", "tables": [{"of": "From the gas over saddle 1. It's for a free site and an ideal gas at 1 Torr, and holds while adsorbed molecules mostly desorb again. None is given where they would mostly fill the site.", "rates": [{"celsius": 100, "log10_per_second": {"r²SCAN+rVV10": -7.3, "HSE06-D3(BJ)": -5.1, "rev-vdW-DF2": -7.1, "RPBE": -22.5}, "spread_in_decades": 2.2}, {"celsius": 200, "log10_per_second": {"r²SCAN+rVV10": -5.6, "HSE06-D3(BJ)": -3.9, "rev-vdW-DF2": -5.5, "RPBE": -17.6}, "spread_in_decades": 1.7}, {"celsius": 300, "log10_per_second": {"r²SCAN+rVV10": -4.5, "HSE06-D3(BJ)": -3.1, "rev-vdW-DF2": -4.4, "RPBE": -14.4}, "spread_in_decades": 1.4}, {"celsius": 400, "log10_per_second": {"r²SCAN+rVV10": -3.7, "HSE06-D3(BJ)": -2.5, "rev-vdW-DF2": -3.6, "RPBE": -12.1}, "spread_in_decades": 1.2}]}, {"of": "From the path's start over saddle 1. The molecule can desorb instead, so this doesn't rank gases by how readily they react.", "rates": [{"celsius": 100, "log10_per_second": {"r²SCAN+rVV10": -1.9, "HSE06-D3(BJ)": -1.2, "rev-vdW-DF2": -1.1, "RPBE": null}, "spread_in_decades": 0.8}, {"celsius": 200, "log10_per_second": {"r²SCAN+rVV10": 1.1, "HSE06-D3(BJ)": 1.7, "rev-vdW-DF2": 1.7, "RPBE": null}, "spread_in_decades": 0.6}, {"celsius": 300, "log10_per_second": {"r²SCAN+rVV10": 3.0, "HSE06-D3(BJ)": 3.5, "rev-vdW-DF2": 3.5, "RPBE": null}, "spread_in_decades": 0.5}, {"celsius": 400, "log10_per_second": {"r²SCAN+rVV10": 4.4, "HSE06-D3(BJ)": 4.8, "rev-vdW-DF2": 4.8, "RPBE": null}, "spread_in_decades": 0.4}]}]}, "notes": ["Where two minima follow each other on the path, the saddle between them wasn't located. They can differ in conformation or in bonding.", "HSE06-D3(BJ)'s exact exchange is on VASP's coarser grid (PRECFOCK = Fast). "], "states": {"about": "All of these are r²SCAN+rVV10's, unless a key names another method. An atom's number is its place in the cell, and a bonded neighbour is any atom within about 1.3 times the sum of the covalent radii, which at a saddle can be a mere contact. Energies count from the surface before the step, with any arriving gas far away. An imaginary wavenumber is from DFT's curvature along a direction that the optimiser's model gave, so its size is roughly a lower limit. Stiff vibrations are the harmonic ones above 1300 cm⁻¹, of the atoms around the reacting bonds alone. A slab's gap and edges are those of the whole thin slab at its k-points, surface states and underside included, so they aren't the material's own. Where a molecule has no bound empty level, its LUMO is a state of its box. The dipole is the whole cell's, and is positive where its positive end is on top. Bader's charges are from VASP's smooth valence density, in basins that critic2 found, and in tests lay up to 0.23 e from those of our DFT code (about 6% of Si's, and 10% of H's). ", "in_order": [{"state": "the surface before the step", "is": "a minimum", "lengths_Å": {"O124–H144": 0.96, "H151–O124": 2.08, "O128–H151": 0.97}, "stiff_vibrations_per_cm": [3583, 3870], "bonded_neighbours_Å": {"O124": "H144 0.96, Al110 1.82, Al103 1.93", "O128": "H151 0.97, Al109 1.82, Al100 1.92", "H144": "O124 0.96", "H151": "O128 0.97"}, "bader_charges_e": {"O124": -1.47, "O128": -1.53, "H144": 0.63, "H151": 0.68}, "gap_eV": {"r²SCAN+rVV10": 4.97, "HSE06-D3(BJ)": 5.65}, "band_edges_from_the_vacuum_eV": {"r²SCAN+rVV10": {"highest_filled": -5.57, "lowest_empty": -0.6}, "HSE06-D3(BJ)": {"highest_filled": -6.32, "lowest_empty": -0.67}}, "dipole_e_Å": 0.85}, {"state": "the arriving gas", "is": "a molecule of SiCH₃Cl₃", "lengths_Å": {"Si155–Cl161": 2.04}, "stiff_vibrations_per_cm": [1437, 1438, 3035, 3127, 3128], "bonded_neighbours_Å": {"Si155": "C156 1.84, Cl161 2.04, Cl162 2.04, Cl160 2.04", "Cl161": "Si155 2.04"}, "bader_charges_e": {"Si155": 2.86, "Cl161": -0.75}, "homo_lumo_gap_eV": {"r²SCAN+rVV10": 7.51, "HSE06-D3(BJ)": 8.06}}, {"state": "the path's start", "is": "a minimum", "energy_eV": -0.52, "lengths_Å": {"H144–Cl161": 2.66, "Si155–O128": 3.81, "O124–H144": 0.96, "Si155–Cl161": 2.04, "H151–O124": 2.06, "O128–H151": 0.98}, "stiff_vibrations_per_cm": [1428, 1449, 3003, 3102, 3116, 3562, 3864], "bonded_neighbours_Å": {"O124": "H144 0.96, Al110 1.82, Al103 1.92", "O128": "H151 0.98, Al109 1.82, Al100 1.93", "H144": "O124 0.96", "H151": "O128 0.98", "Si155": "C156 1.83, Cl162 2.04, Cl161 2.04, Cl160 2.05", "Cl161": "Si155 2.04"}, "bader_charges_e": {"O124": -1.48, "O128": -1.53, "H144": 0.64, "H151": 0.68, "Si155": 2.85, "Cl161": -0.74, "sum over the atoms from the gas": 0.01}, "gap_eV": {"r²SCAN+rVV10": 4.74, "HSE06-D3(BJ)": 5.47}, "dipole_e_Å": 0.71}, {"state": "saddle 1", "is": "a saddle", "energy_eV": 0.53, "lengths_Å": {"H144–Cl161": 2.44, "Si155–O128": 2.11, "O124–H144": 0.96, "Si155–Cl161": 2.09, "H151–O124": 2.26, "O128–H151": 0.98}, "angles_deg": {"O124–H144–Cl161": 138, "Si155–Cl161–H144": 109, "Cl161–Si155–O128": 87, "H151–O128–Si155": 104}, "stiff_vibrations_per_cm": [1435, 1492, 3033, 3103, 3180, 3477, 3836], "bonded_neighbours_Å": {"O124": "H144 0.96, Al110 1.80, Al103 1.89", "O128": "H151 0.98, Al109 1.95, Si155 2.11", "H144": "O124 0.96", "H151": "O128 0.98", "Si155": "C156 1.86, Cl161 2.09, Cl160 2.11, Cl162 2.19, O128 2.11", "Cl161": "Si155 2.09"}, "bader_charges_e": {"O124": -1.5, "O128": -1.49, "H144": 0.66, "H151": 0.67, "Si155": 2.83, "Cl161": -0.74}, "gap_eV": {"r²SCAN+rVV10": 5.19, "HSE06-D3(BJ)": 6.03}, "dipole_e_Å": -0.19, "other_bonds_since_the_reactants": "Al100–O128 parted"}, {"state": "intermediate 1", "is": "a minimum", "energy_eV": 0.53, "lengths_Å": {"H144–Cl161": 2.41, "Si155–O128": 2.0, "O124–H144": 0.96, "Si155–Cl161": 2.1, "H151–O124": 2.27, "O128–H151": 0.98}, "other_bonds_since_the_reactants": "Al100–O128 parted"}, {"state": "intermediate 2", "is": "a minimum", "energy_eV": -0.06, "lengths_Å": {"H144–Cl161": 2.32, "Si155–O128": 1.72, "O124–H144": 0.96, "Si155–Cl161": 2.26, "H151–O124": 2.27, "O128–H151": 1.01}, "other_bonds_since_the_reactants": "Al100–O128 parted"}, {"state": "saddle 2", "is": "a saddle", "energy_eV": 0.23, "lengths_Å": {"H144–Cl161": 2.26, "Si155–O128": 1.68, "O124–H144": 0.97, "Si155–Cl161": 2.3, "H151–O124": 1.28, "O128–H151": 1.24}, "angles_deg": {"O124–H144–Cl161": 132, "Si155–Cl161–H144": 87, "Cl161–Si155–O128": 100, "H151–O128–Si155": 108}, "imaginary_wavenumber_per_cm": 967, "stiff_vibrations_per_cm": [1441, 1453, 1670, 3020, 3103, 3122, 3590], "bonded_neighbours_Å": {"O124": "H144 0.97, Al110 1.87, Al103 2.15", "O128": "H151 1.24, Si155 1.68, Al109 2.06", "H144": "O124 0.97", "H151": "O128 1.24", "Si155": "O128 1.68, C156 1.88, Cl162 2.12, Cl161 2.30, Cl160 2.37", "Cl161": "Si155 2.30"}, "bader_charges_e": {"O124": -1.45, "O128": -1.55, "H144": 0.67, "H151": 0.65, "Si155": 2.85, "Cl161": -0.75}, "gap_eV": {"r²SCAN+rVV10": 5.38, "HSE06-D3(BJ)": 6.16}, "dipole_e_Å": -0.08, "other_bonds_since_the_reactants": "Al100–O128 parted"}, {"state": "intermediate 3", "is": "a minimum", "energy_eV": -0.93, "lengths_Å": {"H144–Cl161": 1.68, "Si155–O128": 1.6, "O124–H144": 1.12, "Si155–Cl161": 4.23, "H151–O124": 0.99, "O128–H151": 2.36}, "stiff_vibrations_per_cm": [1422, 1446, 1509, 1569, 3005, 3094, 3112, 3299], "bonded_neighbours_Å": {"O124": "H151 0.99, H144 1.12, Al110 1.90, Al103 2.06", "O128": "Si155 1.60, Al109 1.87, Al100 2.27", "H144": "O124 1.12, Cl161 1.68", "H151": "O124 0.99", "Si155": "O128 1.60, C156 1.84, Cl162 2.09, Cl160 2.09", "Cl161": "H144 1.68"}, "bader_charges_e": {"O124": -1.46, "O128": -1.62, "H144": 0.6, "H151": 0.7, "Si155": 2.93, "Cl161": -0.72}, "gap_eV": {"r²SCAN+rVV10": 4.95, "HSE06-D3(BJ)": 5.58}, "dipole_e_Å": -0.13}, {"state": "the path's end", "is": "no minimum, but the point to which the atoms were dragged", "energy_eV": -0.9, "lengths_Å": {"H144–Cl161": 1.48, "Si155–O128": 1.6, "O124–H144": 1.32, "Si155–Cl161": 4.19, "H151–O124": 0.98, "O128–H151": 2.36}}, {"state": "the surface after the step", "is": "a minimum", "lengths_Å": {"Si155–O128": 1.59, "H151–O124": 0.97, "O128–H151": 2.3}, "stiff_vibrations_per_cm": [1439, 1447, 3029, 3112, 3132, 3659], "bonded_neighbours_Å": {"O124": "H151 0.97, Al110 1.81, Al103 1.90", "O128": "Si155 1.59, Al109 1.88, Al100 2.25", "H151": "O124 0.97", "Si155": "O128 1.59, C156 1.85, Cl160 2.09, Cl162 2.11"}, "bader_charges_e": {"O124": -1.51, "O128": -1.62, "H151": 0.66, "Si155": 2.93}, "gap_eV": {"r²SCAN+rVV10": 5.19, "HSE06-D3(BJ)": 5.9}, "band_edges_from_the_vacuum_eV": {"r²SCAN+rVV10": {"highest_filled": -6.03, "lowest_empty": -0.84}, "HSE06-D3(BJ)": {"highest_filled": -6.79, "lowest_empty": -0.89}}, "dipole_e_Å": 0.5}, {"state": "the leaving gas", "is": "a molecule of HCl", "lengths_Å": {"H144–Cl161": 1.28}, "stiff_vibrations_per_cm": [2972], "bonded_neighbours_Å": {"H144": "Cl161 1.28", "Cl161": "H144 1.28"}, "bader_charges_e": {"H144": 0.29, "Cl161": -0.29}, "homo_lumo_gap_eV": {"r²SCAN+rVV10": 7.8, "HSE06-D3(BJ)": 8.31}}]}, "structures": {"about": "Positions in Å of the reacting groups and the atoms that hold them, with the vacuum along +z. The slab is periodic in its plane, so two bonded atoms may be printed a cell apart. The minima and saddles are r²SCAN+rVV10's.", "the path's start": "Al100 1.80 5.19 11.39; Al103 5.39 8.30 11.38; Al109 3.57 3.13 11.71; Al110 2.67 7.80 11.71; O124 4.21 7.32 12.55; O128 3.17 4.66 12.62; H144 4.38 7.52 13.47; H151 3.92 5.28 12.63; Si155 3.16 5.02 16.42; C156 3.29 3.36 15.66; H157 3.17 3.50 14.58; H158 2.49 2.71 16.03; H159 4.25 2.91 15.89; Cl160 1.38 5.90 15.87; Cl161 4.68 6.23 15.78; Cl162 3.21 4.96 18.45", "saddle 1": "Al100 1.69 5.22 11.25; Al103 5.40 8.29 11.39; Al109 3.61 3.13 11.81; Al110 2.70 7.78 11.72; O124 4.25 7.31 12.52; O128 3.40 4.45 13.22; H144 4.45 7.35 13.46; H151 4.10 5.11 13.02; Si155 3.40 4.34 15.33; C156 3.78 2.52 15.35; H157 4.07 2.02 14.43; H158 2.91 2.02 15.79; H159 4.59 2.38 16.08; Cl160 1.43 5.07 15.29; Cl161 4.89 5.81 15.29; Cl162 3.35 4.38 17.51", "saddle 2": "Al100 1.67 5.23 11.27; Al103 5.43 8.27 11.33; Al109 3.62 3.17 11.76; Al110 2.66 7.78 11.71; O124 4.16 7.08 12.60; O128 3.44 4.74 13.08; H144 4.43 7.31 13.50; H151 3.91 5.84 12.76; Si155 3.45 4.63 14.76; C156 4.46 3.26 15.53; H157 4.14 2.27 15.21; H158 4.29 3.31 16.61; H159 5.54 3.40 15.38; Cl160 1.59 3.20 15.14; Cl161 5.18 6.07 15.24; Cl162 2.17 6.14 15.54", "the surface after the step": "Al100 1.73 5.20 11.36; Al103 5.40 8.30 11.39; Al109 3.59 3.11 11.75; Al110 2.71 7.78 11.72; O124 4.25 7.36 12.58; O128 3.22 4.54 12.91; H151 4.50 6.43 12.59; Si155 3.41 4.64 14.49; C156 4.72 5.70 15.25; H157 5.68 5.18 15.28; H158 4.42 5.89 16.29; H159 4.84 6.65 14.72; Cl160 3.69 2.77 15.39; Cl162 1.62 5.29 15.39"}, "run_times": ["search for the step's paths with the learned potential PET-MAD and D3(BJ) (162 atoms): 9,134 s on 16 vCPUs (AMD EPYC).", "first guesses at the step's saddles with the learned potential PET-MAD and D3(BJ) (162 atoms): 716 s on 16 vCPUs (AMD EPYC).", "searches for saddles and their ends with a learned potential, and not DFT, 3 runs (162 atoms): 40 to 770 s each on one shared H100.", "turning groups about their bonds, with no energies: 4 s on 4 vCPUs (AMD EPYC).", "relaxations with a learned potential, and not DFT, 2 runs (160 to 162 atoms): 34 to 51 s each on one shared H100.", "checks of the proposed structures with the learned potential PET-MAD and D3(BJ), 2 runs (162 atoms): 33 to 225 s each on 8 vCPUs (AMD EPYC, Intel Xeon).", "r²SCAN+rVV10 relaxation in VASP, with the learned potential PET-MAD choosing the steps, 11 runs (154 to 162 atoms): 331 to 845 s each on 32 vCPUs (AMD EPYC, Intel Xeon).", "r²SCAN+rVV10 single point in VASP, after a rough start in RPBE, 18 runs (154 to 162 atoms): 274 to 549 s each on 32 vCPUs (AMD EPYC, Intel Xeon).", "r²SCAN+rVV10 relaxation of a molecule in VASP, with the learned potential PET-MAD choosing the steps, 2 runs (2 to 8 atoms): 80 to 240 s each on 8 vCPUs (Intel Xeon).", "r²SCAN+rVV10 single point of a molecule in VASP, after a rough start in RPBE, 2 runs (2 to 8 atoms): 84 to 185 s each on 8 vCPUs (AMD EPYC, Intel Xeon).", "r²SCAN+rVV10 search for saddles and their ends in VASP, with the learned potential PET-MAD choosing the steps (162 atoms): 14,105 s on 32 vCPUs (AMD EPYC).", "search for the lowest product with the learned potential PET-MAD and D3(BJ) (162 atoms): 746 s on 16 vCPUs (AMD EPYC).", "rev-vdW-DF2 single point in VASP, after a rough start in RPBE, 7 runs (154 to 162 atoms): 252 to 419 s each on 16 vCPUs (AMD EPYC, Intel Xeon).", "RPBE single point in VASP, after a rough start in RPBE, 7 runs (154 to 162 atoms): 199 to 297 s each on 16 vCPUs (AMD EPYC, Intel Xeon).", "HSE06-D3(BJ) single point in VASP, after a rough start in RPBE, 7 runs (154 to 162 atoms): 648 to 1,253 s each on 32 vCPUs (AMD EPYC, Intel Xeon).", "rev-vdW-DF2 single point of a molecule in VASP, after a rough start in RPBE, 2 runs (2 to 8 atoms): 41 to 86 s each on 8 vCPUs (AMD EPYC).", "RPBE single point of a molecule in VASP, after a rough start in RPBE, 2 runs (2 to 8 atoms): 14 to 33 s each on 8 vCPUs (AMD EPYC).", "HSE06-D3(BJ) single point of a molecule in VASP, after a rough start in RPBE, 2 runs (2 to 8 atoms): 22 to 45 s each on 8 vCPUs (AMD EPYC).", "r²SCAN+rVV10 force constants by finite differences in VASP, 6 runs (154 to 162 atoms): 6,115 to 10,875 s each on 32 vCPUs (AMD EPYC).", "r²SCAN+rVV10 force constants by finite differences in VASP, 2 runs (2 to 8 atoms): 214 to 2,082 s each on 8 vCPUs (AMD EPYC)."]}